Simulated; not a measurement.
{"formula": "Mn2P5O16", "space_group": "P2/c", "property": "band gap", "method": {"name": "HSE06, without phonons or spin–orbit coupling", "program": "dft", "known_error": "In our tests on 44 magnetic insulators of 3d metals, HSE06 missed the measured gap, mostly an edge of absorption, by 0.7 eV on average, and was usually too wide."}, "notes": ["HSE06 can hold up moments and open a false gap in a compound that is really a metal, as many with one d electron or a mixed valence are.", "The remaining notes are on the crystal's structure and ground state.", "r²SCAN+U can choose the wrong magnetic order, or give one to a crystal that really has none."], "caution": "The crystal's structure or ground state is in some doubt; see the notes after the results.", "values": {"band_gap_eV": 0.29, "gap_type": "direct", "valence_top_at": "Γ", "conduction_bottom_at": "Γ", "least_direct_gap_eV": 0.29, "sizes_of_the_largest_moments_within_atomic_spheres_μB": {"Mn": 3.03}}, "structure": {"cell": {"a": 4.918, "b": 6.61, "c": 18.838, "beta": 90.14}, "sites": [["Mn", "4g", 0.2508, 0.1768, 0.4068], ["P", "2e", 0, 0.2518, 0.25], ["P", "4g", 0.2399, 0.1272, 0.5762], ["P", "4g", 0.2628, 0.4561, 0.1312], ["O", "4g", 0.0538, 0.0558, 0.9298], ["O", "4g", 0.0662, 0.3514, 0.0828], ["O", "4g", 0.1467, 0.131, 0.3048], ["O", "4g", 0.2052, 0.4039, 0.2124], ["O", "4g", 0.2191, 0.3099, 0.6334], ["O", "4g", 0.3478, 0.2168, 0.5084], ["O", "4g", 0.4242, 0.0247, 0.1126], ["O", "4g", 0.44, 0.4193, 0.3827]], "relaxed_in": "r²SCAN+U (U = 1.7 eV on Mn)", "starting_structure": "a calculated one from the Materials Project"}, "ground_state": {"method": "r²SCAN+U", "program": "dft", "energy_above_hull_meV_per_atom": 14, "band_gap_eV": 0.18, "magnetic_order": "ferromagnetic", "kind_of_order_is_decided_in_this_method": false}, "notes_on_the_results": {"notes": ["Both edges belong to the majority spin.", "The remaining notes are on the crystal's structure and ground state.", "The magnetic order is undecided, since the lowest states are too close to rank with confidence.", "The gap depends on the order: in r²SCAN+U and on the same k-points, another state, with opposed spins and no net moment, has a gap that is 0.05 eV wider."]}, "run_times": {"this_property": ["HSE06 single point with band energies, 3 runs (46 atoms, 18 k-points, spin-polarised): from 71 s to 83 s (both of those: bands at 6 k-points) on 32 vCPUs (AMD EPYC), summing to 3.9 min.", "PBEsol+U single point, 2 runs (46 atoms, 9 k-points, spin-polarised): 20 to 24 s each on 4 vCPUs (AMD EPYC).", "PBEsol+U search for the lowest filling of the orbitals (46 atoms, 9 k-points, spin-polarised, light settings): 6.4 min on 4 vCPUs (AMD EPYC).", "Together these used 2.5 vCPU-hours."]}}